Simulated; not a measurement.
{"material": "amorphous SiO₂/largely crystalline HfO₂ with an oxide layer of 50% Nd and 50% P", "family": "dipole layers between amorphous silica and largely crystalline hafnia", "design": {"dopant": "Nd", "codopant": "P", "share": 50}, "added_cations_1e14_per_cm2": {"Nd": 3.63, "P": 3.63}, "method": "Learned potentials made this structure. NEP89 quenched the two films, and PET-MAD relaxed them, and then, with every mass set to 25 u, melted the middle of the stack at 5000 K, held it at 3200 K for 4.5 ps, cooled it to 1400 K in 9 ps and then to 100 K, and relaxed it. r²SCAN in our DFT code at 500 eV (PAW, Γ point, dipole correction) then relaxed it for up to 12 steps, towards 0.12 eV/Å. Atoms tagged 0 stayed where the potentials put them, and those tagged 2 moved as one body. The undoped stacks' and crystalline oxides' values were calculated beforehand in our DFT code, with the same PAW files. A threshold shift is the vacuum step of a blank, which is the same stack with a layer of HfO₂, less this stack's. The learned potential is poor for open 4f shells, so it melted La in place of Nd, and only the DFT relaxation tells the two apart. There Nd is trivalent, with its 4f electrons held in the core, so their levels are left out of the gap. In trials with P alone, no chain of bonds joined the silica to the hafnia in 3 of 16 cells. The shift of such a cell is that of two separate faces with the oxide between them, and not of a bonded gate stack.", "check_against_measurements": "This method missed its check: for six elements, differences between mean shifts were 0.32 V off, where 0.25 was allowed and predicting no change gives 0.44. That supports a large change's direction, and not its size. The other quantities are unchecked. No measured shift was compared for Nd. No measured shift was compared for P.", "limits": "There is no silicon channel, gate metal or fixed charge, and the layer was put at the interface by hand. The potentials have no explicit long-range electrostatics. PET-MAD's energies favour large dipoles more than r²SCAN's do, so it probably exaggerates differences between layers. The slab's free faces can set its gap. The melt's height is fixed by an assumed volume for each oxide, which the added thickness mostly repeats.", "note": "This is one small glass. Its step scatters from glass to glass by 0.6 to 1.2 V, depending on the layer, so only the mean of many is a prediction. A state's shares are as our DFT code divides it among the atoms, and another division would give other shares.", "caution": "Some of these results are doubtful; see the notes after them.", "zero_of_the_shifts": "The blank only adds HfO₂ to HfO₂, which should shift nothing, yet its vacuum step lies 0.26 ± 0.05 V from that of the stack with no layer, for an unknown cause. So the zero of these shifts is unsure by about that much, and those from the blank were mostly more negative than the measured ones.", "threshold_shift_of_all_cells_V": {"mean": -0.519, "standard_error": 0.081, "cells": 128, "mean_from_the_stack_with_no_layer": -0.254}, "r2SCAN": {"vacuum_step_hafnia_less_silica_eV": -1.278, "slab_gap_eV": 4.517, "highest_filled_state_shares": {"O": 0.95, "Si": 0.0, "Hf": 0.03, "Nd": 0.02, "P": 0.0}, "lowest_empty_state_shares": {"O": 0.39, "Si": 0.0, "Hf": 0.61, "Nd": 0.0, "P": 0.0}, "threshold_shift_V": 0.482, "largest_force_left_eV_per_angstrom": 0.098, "dopants": {"Nd": {"effective_coordination_number": 5.62, "oxygen_bond_angstrom": 2.411, "share_of_its_oxygens_on_Si": 0.25, "share_of_its_oxygens_on_Hf": 0.35}, "P": {"effective_coordination_number": 3.96, "oxygen_bond_angstrom": 1.539, "share_of_its_oxygens_on_Si": 0.06, "share_of_its_oxygens_on_Hf": 0.44}}, "Si_O_Si_bridges": 46, "oxygens_on_one_Si": 4, "O_O_bonds": 0}, "structure_from_the_learned_potentials": {"cell_angstrom": [10.5, 10.5, 30.0], "elements": "O Si O O Si O O O Si O O O Si Si O O Si O O Si Si Si O O O O O O O Si Si O O Si O Si Si O Si O O O O O O O Si O O Si O Si O Si O Si O O O Si O O O Si O O Si Si O O O O O O Hf O O Hf O Hf O Hf O O Hf O O O O O O Hf O O Hf Hf O O Hf O Hf O O O O O O Hf Hf Hf O Hf O Hf Hf O Hf O O O O Hf O O O Hf Hf O O Hf O O O Hf O O Hf O O O Hf O O O O O Nd O O O O O O P O O Nd Nd P O O O Nd P O P O O", "tags": "111010011110011110000000011011011100110100001000111110100110100100001011222122221211212122112121111122112111112221121122112212211222121112221221111111111111111111111111", "positions_angstrom": [[0.8, 8.742, 12.483], [9.876, 9.557, 12.193], [5.933, 6.098, 9.238], [5.727, 4.44, 7.415], [4.458, 6.578, 13.274], [9.86, 3.636, 6.015], [4.069, 10.345, 7.754], [7.443, 7.767, 10.419], [0.686, 1.757, 11.963], [6.824, 3.788, 9.735], [4.058, 5.032, 13.282], [3.89, 1.062, 5.411], [5.192, 7.603, 6.199], [6.049, 0.843, 11.019], [0.748, 5.095, 10.286], [3.2, 5.812, 9.292], [1.611, 6.199, 9.45], [2.062, 2.992, 5.764], [9.553, 6.292, 6.173], [6.739, 4.906, 8.572], [4.602, 10.347, 6.208], [10.162, 10.208, 6.641], [0.714, 2.523, 7.951], [4.682, 3.587, 5.327], [3.867, 2.398, 7.67], [6.963, 0.238, 21.034], [2.245, 1.448, 12.409], [0.279, 1.008, 5.844], [8.866, 2.203, 9.215], [8.479, 8.627, 9.509], [3.622, 2.554, 6.05], [1.728, 7.545, 10.392], [4.74, 1.235, 11.935], [6.009, 8.174, 11.076], [6.201, 0.14, 6.376], [4.479, 6.776, 9.043], [2.19, 8.265, 11.788], [0.602, 1.566, 10.366], [4.22, 1.172, 8.696], [3.126, 1.146, 9.882], [7.399, 4.626, 5.439], [4.439, 8.884, 5.501], [8.222, 4.952, 7.886], [5.248, 6.187, 5.405], [5.652, 1.138, 9.457], [1.017, 6.368, 7.881], [5.783, 4.693, 5.822], [9.318, 7.638, 8.509], [10.249, 5.789, 12.705], [10.388, 4.634, 11.635], [3.052, 9.616, 11.523], [3.294, 0.69, 11.422], [10.17, 0.646, 12.529], [8.778, 4.847, 6.339], [6.228, 9.771, 11.349], [7.301, 9.563, 6.879], [8.658, 9.953, 6.1], [0.634, 3.33, 12.349], [5.669, 7.229, 12.359], [10.303, 7.266, 7.265], [7.33, 1.781, 11.334], [10.142, 0.188, 8.195], [4.367, 7.405, 7.57], [8.018, 2.935, 10.383], [7.586, 9.566, 8.481], [0.325, 8.695, 6.611], [10.347, 1.604, 8.962], [0.586, 2.57, 6.336], [8.97, 3.956, 11.186], [6.732, 8.081, 6.476], [9.419, 9.409, 10.608], [4.69, 7.994, 10.111], [8.724, 9.497, 22.659], [5.224, 6.774, 22.858], [1.725, 8.248, 24.244], [6.943, 8.171, 20.758], [3.466, 1.853, 24.667], [10.471, 0.412, 23.137], [5.217, 4.245, 22.661], [10.471, 5.661, 23.144], [7.006, 5.548, 20.918], [5.226, 8.248, 24.248], [3.43, 8.071, 20.779], [0.61, 5.997, 16.961], [6.972, 0.41, 23.145], [5.115, 7.946, 18.923], [6.97, 1.85, 24.673], [6.504, 6.356, 16.948], [10.474, 9.544, 24.611], [1.722, 6.774, 22.856], [8.19, 8.418, 18.611], [8.689, 4.322, 20.398], [1.721, 1.524, 22.852], [8.715, 0.541, 19.058], [8.718, 2.997, 24.248], [1.616, 9.078, 20.503], [3.521, 0.136, 20.964], [7.256, 8.106, 15.288], [6.867, 1.639, 19.47], [5.216, 2.597, 15.384], [1.718, 2.996, 24.245], [6.977, 9.544, 24.621], [1.747, 10.433, 18.981], [7.046, 3.008, 20.952], [3.474, 7.104, 24.667], [7.426, 5.702, 14.787], [3.412, 5.201, 20.924], [5.364, 4.2, 20.607], [0.227, 1.356, 19.302], [3.532, 1.102, 19.117], [10.471, 1.849, 24.669], [3.472, 5.661, 23.142], [8.723, 6.775, 22.857], [3.532, 6.686, 19.219], [1.529, 4.173, 20.55], [8.721, 1.527, 22.855], [10.14, 7.338, 18.324], [0.001, 0.141, 20.995], [3.476, 9.546, 24.619], [10.475, 7.102, 24.672], [8.738, 5.857, 18.862], [8.592, 9.447, 20.466], [5.229, 9.495, 22.662], [5.222, 1.523, 22.859], [2.094, 2.38, 19.795], [8.725, 8.248, 24.245], [6.971, 5.66, 23.146], [10.484, 5.398, 20.992], [9.841, 8.299, 16.618], [3.471, 0.41, 23.142], [6.962, 4.292, 24.622], [1.728, 9.495, 22.658], [8.027, 3.29, 18.73], [5.218, 2.998, 24.247], [4.894, 2.579, 19.586], [10.203, 8.251, 20.258], [5.178, 9.253, 20.561], [8.713, 4.247, 22.664], [6.976, 7.1, 24.673], [1.719, 4.245, 22.662], [6.862, 6.857, 19.158], [10.464, 4.292, 24.618], [3.467, 4.295, 24.619], [10.26, 2.989, 20.369], [5.266, 5.426, 19.057], [0.3, 2.02, 17.419], [8.02, 9.905, 16.618], [2.311, 4.304, 16.189], [1.013, 2.118, 14.994], [5.763, 0.089, 15.754], [1.652, 7.601, 19.028], [9.238, 1.142, 15.71], [3.081, 7.401, 12.851], [10.324, 2.215, 15.933], [3.942, 1.32, 17.096], [2.057, 4.922, 18.684], [7.502, 3.923, 16.6], [3.08, 3.226, 14.318], [5.302, 1.389, 16.349], [5.373, 0.109, 19.076], [3.143, 6.45, 17.174], [6.48, 1.802, 17.342], [9.566, 7.111, 14.429], [2.016, 5.411, 17.165], [9.613, 3.59, 15.842], [6.537, 6.782, 15.459], [5.107, 6.842, 14.825], [8.895, 8.914, 13.258]]}, "structure_after_r2SCAN": {"cell_angstrom": [10.5, 10.5, 30.0], "elements": "O Si O O Si O O O Si O O O Si Si O O Si O O Si Si Si O O O O O O O Si Si O O Si O Si Si O Si O O O O O O O Si O O Si O Si O Si O Si O O O Si O O O Si O O Si Si O O O O O O Hf O O Hf O Hf O Hf O O Hf O O O O O O Hf O O Hf Hf O O Hf O Hf O O O O O O Hf Hf Hf O Hf O Hf Hf O Hf O O O O Hf O O O Hf Hf O O Hf O O O Hf O O Hf O O O Hf O O O O O Nd O O O O O O P O O Nd Nd P O O O Nd P O P O O", "tags": "111010011110011110000000011011011100110100001000111110100110100100001011222122221211212122112121111122112111112221121122112212211222121112221221111111111111111111111111", "positions_angstrom": [[0.649, 8.808, 12.437], [9.757, 9.666, 12.167], [5.921, 6.087, 9.247], [5.727, 4.44, 7.415], [4.254, 6.535, 12.98], [9.86, 3.636, 6.015], [4.069, 10.345, 7.754], [7.436, 7.755, 10.403], [0.645, 1.816, 11.965], [6.828, 3.791, 9.732], [3.89, 4.996, 12.839], [3.89, 1.062, 5.411], [5.192, 7.603, 6.199], [6.022, 0.841, 11.015], [0.706, 5.096, 10.172], [3.185, 5.858, 9.346], [1.588, 6.227, 9.424], [2.062, 2.992, 5.764], [9.553, 6.292, 6.173], [6.739, 4.906, 8.572], [4.602, 10.347, 6.208], [10.162, 10.208, 6.641], [0.714, 2.523, 7.951], [4.682, 3.587, 5.327], [3.867, 2.398, 7.67], [6.494, 0.557, 20.3], [2.202, 1.443, 12.385], [0.279, 1.008, 5.844], [8.854, 2.184, 9.208], [8.469, 8.628, 9.497], [3.622, 2.554, 6.05], [1.576, 7.609, 10.298], [4.691, 1.192, 11.906], [5.984, 8.199, 10.998], [6.201, 0.14, 6.376], [4.479, 6.776, 9.043], [2.01, 8.316, 11.7], [0.6, 1.57, 10.364], [4.22, 1.172, 8.696], [3.104, 1.174, 9.854], [7.399, 4.626, 5.439], [4.439, 8.884, 5.501], [8.222, 4.952, 7.886], [5.248, 6.187, 5.405], [5.649, 1.143, 9.45], [1.017, 6.368, 7.881], [5.783, 4.693, 5.822], [9.318, 7.638, 8.509], [10.225, 5.897, 12.517], [10.381, 4.681, 11.53], [2.923, 9.627, 11.439], [3.24, 0.683, 11.383], [10.052, 0.75, 12.466], [8.778, 4.847, 6.339], [6.234, 9.774, 11.327], [7.301, 9.563, 6.879], [8.658, 9.953, 6.1], [0.744, 3.433, 12.203], [5.537, 7.207, 12.198], [10.303, 7.266, 7.265], [7.296, 1.787, 11.338], [10.142, 0.188, 8.195], [4.367, 7.405, 7.57], [8.006, 2.915, 10.377], [7.586, 9.566, 8.481], [0.325, 8.695, 6.611], [10.347, 1.604, 8.962], [0.586, 2.57, 6.336], [8.981, 3.908, 11.191], [6.732, 8.081, 6.476], [9.349, 9.467, 10.585], [4.698, 8.08, 9.996], [8.238, 9.83, 21.932], [4.739, 7.108, 22.131], [1.24, 8.582, 23.516], [6.488, 8.485, 20.067], [2.981, 2.186, 23.94], [9.986, 0.745, 22.41], [4.732, 4.578, 21.934], [9.986, 5.994, 22.417], [6.514, 5.838, 20.212], [4.741, 8.581, 23.521], [2.99, 8.404, 20.076], [0.146, 6.303, 16.253], [6.487, 0.744, 22.418], [4.686, 8.236, 18.206], [6.485, 2.183, 23.946], [6.315, 6.219, 16.465], [9.989, 9.877, 23.884], [1.237, 7.107, 22.129], [7.733, 8.714, 17.905], [8.223, 4.616, 19.674], [1.236, 1.858, 22.124], [8.284, 0.831, 18.322], [8.233, 3.33, 23.521], [1.186, 9.442, 19.794], [3.026, 0.468, 20.216], [6.911, 8.128, 14.938], [6.417, 1.933, 18.736], [5.056, 2.739, 14.667], [1.233, 3.329, 23.518], [6.492, 9.877, 23.894], [1.279, 10.762, 18.234], [6.569, 3.313, 20.208], [2.988, 7.437, 23.94], [7.186, 5.781, 14.25], [2.925, 5.525, 20.223], [4.875, 4.482, 19.882], [-0.234, 1.678, 18.62], [3.069, 1.42, 18.354], [9.985, 2.182, 23.942], [2.987, 5.994, 22.415], [8.238, 7.108, 22.13], [3.081, 7.01, 18.532], [1.057, 4.482, 19.851], [8.236, 1.86, 22.128], [9.718, 7.642, 17.75], [-0.452, 0.48, 20.289], [2.991, 9.88, 23.892], [9.99, 7.435, 23.945], [8.343, 6.191, 18.299], [8.115, 9.758, 19.74], [4.744, 9.828, 21.935], [4.737, 1.856, 22.132], [1.649, 2.702, 19.085], [8.24, 8.581, 23.518], [6.486, 5.993, 22.419], [10.026, 5.714, 20.284], [9.531, 8.63, 16.061], [2.986, 0.744, 22.414], [6.476, 4.626, 23.895], [1.243, 9.829, 21.931], [7.564, 3.592, 17.972], [4.733, 3.332, 23.52], [4.445, 2.89, 18.785], [9.756, 8.6, 19.614], [4.728, 9.557, 19.835], [8.227, 4.58, 21.937], [6.49, 7.434, 23.946], [1.233, 4.578, 21.935], [6.422, 7.111, 18.486], [9.978, 4.626, 23.891], [2.982, 4.629, 23.892], [9.794, 3.303, 19.68], [4.754, 5.748, 18.398], [-0.124, 2.443, 16.783], [7.743, 10.099, 15.837], [1.871, 4.589, 15.547], [0.653, 2.195, 14.438], [5.411, 0.186, 15.024], [1.201, 7.93, 18.375], [8.688, 1.676, 15.15], [2.894, 7.39, 12.685], [9.961, 2.572, 15.288], [3.588, 1.574, 16.269], [1.563, 5.254, 17.997], [7.219, 3.825, 15.72], [2.83, 3.339, 13.94], [5.0, 1.502, 15.613], [4.874, 0.41, 18.364], [2.659, 6.775, 16.486], [6.157, 1.854, 16.63], [9.313, 7.099, 14.184], [1.557, 5.719, 16.485], [9.407, 3.994, 15.048], [6.281, 6.768, 15.034], [4.807, 6.752, 14.546], [8.737, 9.108, 13.249]]}, "notes_on_the_results": {"known_limit": "Where our DFT code holds a lanthanide's 4f shell in the core, it uses pslibrary's PAW files with an added f projector. That projector was set by agreement with VASP, so a repeat in VASP isn't wholly independent. "}, "run_times": ["melt and quench of 2 cells with the learned potential PET-MAD, 64 runs (168 atoms): 2,090 to 5,038 s each on 4 vCPUs (AMD EPYC, Intel Xeon).", "r²SCAN relaxation in our DFT code, 128 runs (168 atoms): 156 to 801 s each on 16 vCPUs (AMD EPYC, Intel Xeon).", "HSE06 single point in our DFT code, 4 runs (168 atoms): 459 to 855 s each on 16 vCPUs (AMD EPYC, Intel Xeon)."]}